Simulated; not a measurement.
{"formula": "LaScAg2", "space_group": "P4/mmm", "property": "plasma frequency and Fermi velocity", "method": {"name": "r²SCAN", "program": "The DFT code and BoltzTraP2 26.3.1", "known_error": "In our tests on 28 metals, its plasma frequencies missed the measured ones by 13% in the median and were mostly too high, most of all in the magnets Fe and FeSn, at 1.7 and 2.6 times the measured."}, "notes": ["BoltzTraP2 interpolated the bands from 196 irreducible k-points. The sums over the Fermi surface are at 300 K, without spin–orbit coupling. The plasma frequency is Drude's, unscreened. All electrons are taken to have one mean free path λ, which isn't calculated. Correlations that make electrons heavier are left out."], "structure": {"cell": {"a": 3.497, "c": 7.619}, "sites": [["La", "1a", 0, 0, 0], ["Sc", "1b", 0, 0, 0.5], ["Ag", "2h", 0.5, 0.5, 0.2967]], "relaxed_in": "r²SCAN", "starting_structure": "a calculated one from the Alexandria database"}, "values": {"plasma_frequency_eV": 4.51, "rms_fermi_velocity_1e5_m_per_s": 4.81, "resistivity_times_mean_free_path_1e-16_ohm_m2": 12.2, "lowest_plasma_frequency_eV": 3.52, "highest_plasma_frequency_eV": 4.93, "resistivity_times_mean_free_path_along_best_axis_1e-16_ohm_m2": 10.5, "resistivity_times_mean_free_path_along_worst_axis_1e-16_ohm_m2": 18.3}, "ground_state": {"method": "r²SCAN", "program": "dft", "energy_above_hull_meV_per_atom": 19, "magnetic_order": "none"}, "notes_on_the_results": {"notes": ["The plasma frequency is 4.93 eV in the ab plane and 3.52 along c, with a root mean square of 4.51. On their own k-mesh, these sums have 0.78 states per eV and atom at the Fermi level.", "The resistivity times λ is 10.5 × 10⁻¹⁶ Ω m² in the ab plane and 18.3 along c, with a harmonic mean of 12.2."]}, "run_times": {"this_property": ["r²SCAN single point with band energies, 3 runs (4 atoms, 486 k-points): from 10 s (bands at 90 k-points) to 20 s (bands at 320 k-points) on 4 vCPUs (AMD EPYC), summing to 43 s.", "BoltzTraP2, band interpolation and Boltzmann transport, 2 runs (4 atoms, 4 bands): 7 s (90 irreducible k-points) and 8 s (196 irreducible k-points) on 4 vCPUs (AMD EPYC).", "Together these used 3.9 vCPU-minutes."]}}